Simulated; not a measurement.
{"formula": "CaFe2PN", "space_group": "Cmcm", "property": "lattice thermal conductivity", "of": {"temperature_K": 600}, "method": {"name": "the phonons' Boltzmann equation with three-phonon, four-phonon and isotope scattering but none by electrons or spins, and wave-like tunnelling between branches, on forces from r²SCAN", "program": "The DFT code, phono3py 4.13 and FourPhonon 1.3, with our own scripts for the force constants", "known_error": "In our test on six metals, against the lattice's part in published calculations that have the electrons' scattering, three came within 15% and three were about 2 to 4 times too high, and four carbides and nitrides that we checked for their high values were 4 to 9 times too high."}, "notes": ["The crystal is taken as perfectly ordered, and any mixing of its elements on one kind of site, as in a solid solution, would usually lower the conductivity, and greatly if their masses differ widely.", "The conductivity is a mean over directions, for the perfect lattice as it is at 0 K, whether or not that survives to this temperature.", "The force constants were fitted to the forces in 64 randomly displaced supercells, without the long-range forces of Born charges, which need a gap.", "The forces are those of its antiferromagnetic order at 0 K. Heat that the spins carry is left out, and so is their scattering of phonons.", "In r²SCAN the crystal has no gap, or one of under 0.1 eV. Heat that electrons carry, which is most of a good metal's, is left out, and so is their scattering of phonons. In our test, InAs, InSb and black phosphorus, whose calculated gaps are under 0.1 eV, came within 13% of their measured conductivities. Cu, TiC and θ-TaN came within 15% of the lattice's part in published calculations that have that scattering, but W was 4 times as high. Al was about 2 to 3.5 times as high as published even without it.", "The strongest bonds set the cubic forces' share, which says little of a loosely held atom.", "The carriers' medians are weighted by the heat that each mode carries, and that of the free path needn't be the product of the other two. These medians follow whichever modes still carry the heat, so more scattering can raise them.", "Branches are counted from the lowest at each wavevector.", "The phonons' mesh has 910 wavevectors, and a listed mode's share of the heat is that of all its equivalent wavevectors together. The modes nearest Γ also stand for the longer waves that the mesh misses, so their shares, and those of the lowest frequencies, depend on the mesh.", "Tunnelling between branches is in the conductivity, and is left out of the shares of the heat and of the medians. Tunnelling isn't calculated again for any figure in grains, with one isotope or without four-phonon scattering.", "The grains' walls are taken to scatter every phonon.", "The heat capacity and the diffusivity too are the vibrations' alone.", "The supercells' electrons are smeared by 0.2 eV, which weakens any anomaly that comes from the Fermi surface.", "Wavevectors q are in the reciprocal axes of the conventional cell.", "The remaining notes are on the crystal's structure and ground state.", "r²SCAN can give a metal moments that are too large, or that the real one lacks, and can choose the wrong order.", "r²SCAN puts the magnetic metals Cr, Fe and Co too low in energy beside many of their compounds, so this crystal's energy above the hull may be too high."], "caution": "The crystal's structure or ground state is in some doubt; see the notes after the results.", "values": {"conductivity_W_per_m_K": 7.5, "conductivity_by_axis_W_per_m_K": {"a": 6.8, "b": 8.0, "c": 7.7}, "isotopically_pure_conductivity_W_per_m_K": 7.5, "conductivity_in_100_nm_grains_W_per_m_K": 5.4, "lattice_thermal_diffusivity_mm2_per_s": 2.5, "isochoric_heat_capacity_MJ_per_m3_K": 2.97, "heat_carriers": {"median_free_path_nm": 24, "median_speed_km_per_s": 3.9, "median_lifetime_ps": 6.0, "percent_of_heat_capacity_that_carries_half_the_heat": 1.2}, "frequency_below_which_heat_is_carried_cm-1": {"50%": 98, "90%": 197}, "percent_of_heat_by_frequency_cm-1": {"0 to 50": 23, "50 to 75": 15, "75 to 100": 17, "100 to 125": 14, "125 to 150": 11, "150 to 175": 6, "175 to 200": 5, "200 to 225": 3, "225 to 250": 2, "over 250": 4}, "percent_of_heat_by_branch": {"1": 26, "2": 20, "3": 30, "4": 5, "5": 4, "6": 2, "7 to 30": 12}, "modes_that_carry_the_most_heat": [{"branch": 3, "at": "q = (1/13, 0, 0)", "equivalent_wavevectors": 2, "frequency_cm-1": 45, "speed_km_per_s": 6.1, "lifetime_ps": 43, "percent_of_heat": 3.0}, {"branch": 3, "at": "q = (0, 1/5, 0)", "equivalent_wavevectors": 2, "frequency_cm-1": 46, "speed_km_per_s": 7.3, "lifetime_ps": 34, "percent_of_heat": 2.7}, {"branch": 3, "at": "q = (0, 0, 1/7)", "equivalent_wavevectors": 2, "frequency_cm-1": 45, "speed_km_per_s": 6.5, "lifetime_ps": 34, "percent_of_heat": 2.6}, {"branch": 1, "at": "q = (0, 0, 1/7)", "equivalent_wavevectors": 2, "frequency_cm-1": 29, "speed_km_per_s": 4.2, "lifetime_ps": 62, "percent_of_heat": 1.9}, {"branch": 3, "at": "q = (1/13, 1/5, 1/7)", "equivalent_wavevectors": 8, "frequency_cm-1": 80, "speed_km_per_s": 6.5, "lifetime_ps": 8.2, "percent_of_heat": 1.9}, {"branch": 1, "at": "q = (1/13, 1/5, 0)", "equivalent_wavevectors": 4, "frequency_cm-1": 38, "speed_km_per_s": 3.9, "lifetime_ps": 40, "percent_of_heat": 1.8}, {"branch": 3, "at": "q = (0, 1/5, 1/7)", "equivalent_wavevectors": 4, "frequency_cm-1": 63, "speed_km_per_s": 6.7, "lifetime_ps": 13, "percent_of_heat": 1.8}, {"branch": 1, "at": "q = (1/13, 1/5, 1/7)", "equivalent_wavevectors": 8, "frequency_cm-1": 44, "speed_km_per_s": 3.7, "lifetime_ps": 24, "percent_of_heat": 1.7}], "heat_capacity_weighted_anharmonic_linewidth_percent_of_frequency": 1.9, "cubic_forces_at_classical_thermal_displacements_percent_of_harmonic": 23, "four_phonon_percent_of_heat_carrying_phonons_scattering": 6, "tunnelling_percent_of_conductivity": 3}, "structure": {"cell": {"a": 3.543, "b": 10.792, "c": 6.945}, "sites": [["Ca", "4c", 0, 0.4624, 0.25], ["Fe", "8f", 0, 0.1661, 0.051], ["P", "4c", 0, 0.7346, 0.25], ["N", "4a", 0, 0, 0]], "relaxed_in": "r²SCAN", "starting_structure": "a calculated one from the Alexandria database"}, "ground_state": {"method": "r²SCAN", "program": "dft", "energy_above_hull_meV_per_atom": 5, "magnetic_order": "antiferromagnetic"}, "notes_on_the_results": {"notes": ["The conductivity would be 7% higher without four-phonon scattering, and 1% lower in the relaxation-time approximation.", "Our own correction for the longest sound waves, which phono3py's mesh samples poorly, gives 11% of the conductivity.", "A separate calculation of its harmonic spectrum, by frozen waves, found no imaginary mode at its own wavevectors.", "The remaining notes are on the crystal's structure and ground state.", "The ground state's bands, in r²SCAN, touch or overlap only slightly, and that functional can close a real gap."]}, "run_times": {"this_property": ["Drawing of randomly displaced supercells: 2 s on 4 vCPUs (AMD EPYC).", "r²SCAN single point, 68 runs (spin-polarised): from 2.9 min (60 atoms, 28 k-points) to 2.7 h (100 atoms, 40 k-points) on 16 vCPUs, summing to 22 h.", "phono3py and FourPhonon, phonon Boltzmann transport with three-phonon scattering and randomly sampled four-phonon processes, after a fit of force constants to given forces (10 atoms, 910 three-phonon q-points): 3.3 min on 16 vCPUs (AMD EPYC).", "Together these used 358 vCPU-hours."]}}